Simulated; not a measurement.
{"formula": "La2YInN", "space_group": "P4/mmm", "property": "orbital make-up of the electronic states", "method": {"name": "r²SCAN+rVV10, with Löwdin's projections of the states", "program": "our DFT code", "known_error": "In our tests on 61 crystals, our DFT code and VASP agreed within 0.05 eV on a centre and 1 point on a share nine times in ten, but another choice of orbitals often changes a share by 10 to 60% of itself, and typically moves a centre by 0.1 eV, or by 0.3 for an early metal's d and 0.7 for a metal's p."}, "notes": ["Our DFT code projects the states on free atoms' orbitals, made orthogonal by Löwdin's method, and our own script averages over energy, so counts and shares are approximate.", "A shell's centre is the mean energy of the middle 80% of its filled states, over all its element's atoms, and its marks are the means around their 10% and 90% points. Its count includes its share of the bonds, so a formally empty shell has one too.", "What a shell has below the lowest energy that is counted, as in the 2s bands of N, O and F, is left out, so its count can be short.", "Energies are from the Fermi level, and states are counted down to −12 eV, or −17 for In 5s. A shell may have gaps between its marks, so its centre is a mean and needn't be a level. Weight in a distant band can pull a mark far out, and the centre too.", "Densities of states are of both spins, and are converged to about 5%, except beside narrow peaks and in dips. Those at the Fermi level are averaged over about 0.1 eV, so beside a steep edge they take in its tail.", "The rest of the states lies in shells that aren't named, such as most elements' outer s, or in no orbital, as between the atoms. Most metals' empty p shells aren't projected on, so their neighbours' counts and shares take in part of that weight.", "The d shells of La and Y are wide enough to take in part of the neighbours' states, so their weight in the filled states and at the Fermi level can be too high.", "The f shell of La is empty in the free atom, so its count is mixed in from other states, and its weight in the filled states and at the Fermi level depends much on the projection.", "These states are calculated without spin–orbit coupling, which would split In 5p."], "values": {"filled_shells": {"La 5d": {"electrons_per_atom": 2.0, "centre_eV": -1.92, "lower_mark_eV": -4.7, "upper_mark_eV": -0.4}, "La 4f": {"electrons_per_atom": 0.2, "centre_eV": -2.08, "lower_mark_eV": -4.0, "upper_mark_eV": -0.4}, "Y 4d": {"electrons_per_atom": 1.7, "centre_eV": -1.87, "lower_mark_eV": -4.6, "upper_mark_eV": -0.3}, "In 5s": {"electrons_per_atom": 1.2, "centre_eV": -5.37, "lower_mark_eV": -5.8, "upper_mark_eV": -4.6}, "In 5p": {"electrons_per_atom": 2.3, "centre_eV": -1.36, "lower_mark_eV": -2.3, "upper_mark_eV": -0.6}, "N 2p": {"electrons_per_atom": 4.0, "centre_eV": -3.32, "lower_mark_eV": -4.3, "upper_mark_eV": -2.2}}, "states_at_the_fermi_level_per_eV_per_atom": 0.42, "mean_states_per_eV_per_atom_in_ranges_from_the_fermi_level": {"−1.5 to 0 eV": 0.63, "−0.3 to 0 eV": 0.42, "0 to 0.3 eV": 0.46, "0 to 1.5 eV": 0.9}, "shares_at_the_fermi_level_percent": {"La 5d": 57, "Y 4d": 30, "La 4f": 5, "In 5p": 3, "N 2p": 2, "the rest": 4}, "states_at_the_fermi_level_per_eV_per_atom_of_its_element": {"La 5d": 0.6, "La 4f": 0.054, "Y 4d": 0.64, "In 5s": 0.003, "In 5p": 0.058, "N 2p": 0.036}}, "structure": {"cell": {"a": 5.111, "c": 4.848}, "sites": [["La", "2e", 0, 0.5, 0.5], ["Y", "1a", 0, 0, 0], ["In", "1c", 0.5, 0.5, 0], ["N", "1b", 0, 0, 0.5]], "relaxed_in": "r²SCAN+rVV10", "starting_structure": "a calculated one from the Alexandria database"}, "ground_state": {"method": "r²SCAN+rVV10", "program": "our DFT code", "energy_above_hull_meV_per_atom": 38, "magnetic_order": "none"}, "notes_on_the_results": {"notes": ["Within 1.5 eV of the Fermi level the density of states, per eV and atom and averaged over about 0.1 eV, is highest (1.37) at +1.45 eV. Within 1.5 eV of the Fermi level it is lowest (0.38) at −0.40 eV."]}, "run_times": {"this_property": ["Our DFT code, r²SCAN+rVV10 single point with density of states (5 atoms, 392 k-points, 2,366-point k-mesh for the density of states): 30 s on 4 vCPUs (AMD EPYC)."]}}